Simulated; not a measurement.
{"kind": "the pinning of a ferroelectric domain wall by a point defect", "material": "Hf₀.₅Zr₀.₅O₂ (ordered, in planes that alternate along c)", "phase": "the polar orthorhombic phase (Pca2₁), with its long axis a, its polar and spacer layers of oxygen stacked along b, and its polar axis c. Its non-polar parent is taken as the cubic fluorite", "condition": "on its own relaxed lattice", "wall": "180° wall on (110), with the tetragonal pattern reversed and the polar layers in register", "domains": "B is A under the operation (a,b,−c) about a cation's site of the cubic fluorite. The tetragonal pattern is the oxygen columns' alternating shift along a.", "route": "As the wall moves, the threefold oxygens pass through the cations' plane, into the next tetrahedron along c.", "defect": "Al in place of Hf paired with a vacancy of O, with a charge of +1", "site": "at (0, 0, 0) and (0.25, −0.25, −0.25) of the non-polar parent's cell. The oxygen's site has 3 cation neighbours in A and 3 in B", "method": "Plane-wave PAW DFT at 0 K, with no applied field and no zero-point energy, in our DFT code, whose builds are named with the runs below. The main method is r²SCAN+rVV10, on whose forces the structures were relaxed. The periodic cell has 216 sites and two walls, and is 33 Å long. Its vectors are held at the clean cell's, midway through a step. The defect repeats every 8.9 Å along the wall, one to 74 Å², and every energy is for that area. A uniform background balances its charge, with no correction. Its images make a charged sheet, whose field can attract a wall that is more polarisable than a domain. One wall was put at 4 places, 3.6 Å apart. At each, the defect began on its own site, wherever the switching had carried that, and its diffusion wasn't searched. Deep in a domain the defect lies 10.0 Å or more from either wall. Each time DFT relaxed it, the learned potential PET-MAD then relaxed 11 shaken copies, and DFT tried the lowest other forms that it found, and those from the wall's other places, if any. PET-MAD also relaxed up to 27 starts each time with one nearby oxygen moved by about 1 Å. DFT tried up to three low forms from those, and any like forms from the other places, short of a hop, which lowered none of the structures. Switching carries one part of the defect along, and a wall that leaves it behind wasn't calculated. A wall's stated distance leaves out any slide or lean of under a fifth of a step. At its lowest place, the host's moves and any empty site count from a clean cell whose wall lies only about there, which can shift them by 0.1 Å or more. A climbing elastic band joins each place to the next. It began on the clean wall's path, and on another too where PET-MAD found a lower one from other orders of the moving rows. The values in r²SCAN, PBEsol, LDA and HSE06 are single points on the main method's structures, stretched to each one's own lattice, which tend to agree better than separate relaxations would. Our DFT code's energies are on a shifted 2×2×1 k-mesh, at a cutoff of 540 eV (510 in HSE06). Its search for lower electronic states was on for each of those points, which were closed shells, without spin.", "numerical_checks": "For 55 cases in AlN, GaN and ZnO, a cell of 1.5 or 2 times the area, with longer columns, changed 54 bindings by 0.012 eV on average (7% of their mean size, and 0.15 eV at most, though some under 0.04 eV rose by half or more), and one by 0.22 eV, or 46% (GaN's N vacancy with a charge of +3, which took another form in the wider cell). But the barrier through the defect, less the clean wall's, fell in 46 of the 47 that have one, on average by about 100% of its mean size, and in nine enough to change its sign. For three defects in PbTiO₃, at 2.25 times the area, those two changes were 27% and 87%. For six at HfO₂'s Pbca wall, at twice the area, they were 7% and 104%, and for a charged vacancy the second changed sign. At another of HfO₂'s (010) walls three bindings fell by 8 to 38%, most for a charged vacancy that had held the wall partway through a step. So barriers, and such bindings, hold only for the cell that is named. Other walls of fluorites, and the niobates, hadn't been compared so. In 16 cases VASP's bindings on the same structures differed by 4% on average. Three times as many shaken copies changed none of 15 defects in AlN, HfO₂ and PbTiO₃ by over 1 meV, but shakes can miss a lower form altogether. Only fluorites can have had such starts, and the method says if they did. ", "lab_check": "No measured wall energy, barrier or binding energy was found for HfO₂ or ZrO₂, so these values are unchecked. Of the first twelve 180° walls calculated in Hf₀.₅Zr₀.₅O₂, the main method's lowest is the one that is locally Pbca, which is the one that has been imaged (PMC8814215). That is a weak test, since earlier calculations agree. A preprint's line scans find more La at two of HfO₂'s walls than in the domains (arXiv:2603.15041), and our mark, set beforehand, was that La paired with a vacancy binds by over 0.05 eV at more than half of the walls. It does so at four of the six that were calculated, one of them by only 0.07 eV, and the other two give no binding, since the vacancy hops. That too is weak, as it tests only a sign, and our rule for telling a hop was settled after those runs.", "doubts": ["Some of these results are doubtful; see the notes after them."], "frame": "The wall lies in the xy plane, with the domain A above it and B below, and a step moves it upwards, so that B grows. From the non-polar parent, A's cations are shifted against its anions towards +x, and B's towards −x, and at a 90° wall both towards +z as well. A row is a line of atoms along x.", "energy_deep_in_B_less_that_deep_in_A_eV": {"r²SCAN+rVV10": 0.614, "r²SCAN": 0.595, "PBEsol": 0.587, "LDA": 0.634, "HSE06": 0.624}, "clean_wall's_barrier_eV": {"r²SCAN+rVV10": 0.245, "r²SCAN": 0.262, "PBEsol": 0.256, "LDA": 0.257, "HSE06": 0.283}, "as_the_wall_passes": {"states": ["defect deep in A", "wall 6.4 Å below the pair's middle", "top of band 1", "wall 2.8 Å below the pair's middle", "top of band 2", "wall 0.5 Å below the pair's middle, after a hop", "top of band 3", "wall 4.5 Å above the pair's middle", "defect deep in B"], "energies_eV": {"r²SCAN+rVV10": [0.0, 0.072, 0.384, -0.235, -0.099, -0.589, 1.176, 0.995, 0.614], "r²SCAN": [0.0, 0.07, 0.393, -0.279, -0.171, -0.658, 1.181, 0.975, 0.595], "PBEsol": [0.0, 0.062, 0.377, -0.249, -0.091, -0.548, 1.11, 0.916, 0.587], "LDA": [0.0, 0.068, 0.393, -0.224, -0.05, -0.515, 1.141, 0.961, 0.634], "HSE06": [0.0, 0.074, 0.434, -0.33, -0.23, -0.726, 1.26, 1.018, 0.624]}}, "in_r²SCAN+rVV10": {"clean_wall_energy_mJ_per_m2": 163, "single_domain": {"lattice_Å": {"a": 5.251, "b": 5.039, "c": 5.063}, "change_of_polarisation_as_the_wall_passes_by_Berry_phases_µC_per_cm2": 134.4}, "deep_in_A": {"Al in place of Hf": {"distances_to_the_nearest_counter_ions_Å": [1.87, 1.88, 1.96, 2.06, 2.12, 2.13, 3.31, 3.41], "Bader_charge": 2.59}, "a vacancy of O": {"distances_of_the_nearest_counter_ions_from_the_empty_site_Å": [2.25, 2.33, 2.4, 3.29]}, "from_the_first_part_to_the_second_Å": [-2.05, 1.19, -0.41], "furthest_move_of_a_host_atom": "O, by 0.42 Å"}, "deep_in_B": {"Al in place of Hf": {"distances_to_the_nearest_counter_ions_Å": [1.82, 1.87, 1.97, 1.99, 2.03, 2.71, 2.74, 3.11], "Bader_charge": 2.59}, "a vacancy of O": {"distances_of_the_nearest_counter_ions_from_the_empty_site_Å": [2.22, 2.36, 2.41, 3.32]}, "from_the_first_part_to_the_second_Å": [-3.51, 0.86, -0.2], "furthest_move_of_a_host_atom": "O, by 0.42 Å"}, "at_the_lowest_of_the_wall's_places": {"note": "The defect has left its named site here."}}, "from_the_last_filled_level_to_the_first_empty_one_on_the_k-mesh_deep_in_A_deep_in_B_and_at_the_lowest_place_eV": {"about": "The charged sheet bends the bands across this cell, which can narrow these by 1 eV or more, and in a squat cell its images can widen them. So they're neither the crystal's gap nor a lone defect's level.", "r²SCAN+rVV10": [3.99, 3.71, 4.36], "HSE06": [5.11, 4.77, 5.45], "with_the_walls_and_no_defect": {"r²SCAN+rVV10": 4.6, "HSE06": 5.71}}, "structure_in_r²SCAN+rVV10": {"about": "The atoms within 3.9 Å of the first-named part of the defect at the lowest of the wall's places, in Å from it. It has hopped there, and a vacancy's centre is still its old site.", "atoms": ["Al 0.000 0.000 0.000", "O -0.759 1.524 0.713", "O 1.601 0.925 -0.170", "O -0.926 0.369 -1.579", "O 0.803 -1.715 -0.297", "O 0.845 -0.324 1.886", "O -1.721 -1.898 -0.135", "O -1.694 -0.439 2.061", "O 1.557 -0.469 -2.590", "Zr 2.097 1.493 1.797", "Zr 2.168 1.483 -2.030", "Zr 2.060 -2.038 1.623", "Hf -0.421 -3.421 -0.081", "Zr -2.710 1.335 1.722", "Hf -0.549 3.467 0.064", "Hf -0.349 -0.203 -3.536", "O 0.851 3.162 -1.564", "Hf -0.351 0.007 3.623", "Zr 2.162 -2.273 -1.899", "O -1.038 -2.011 -2.925", "O 0.273 -3.201 1.841", "Zr -2.874 1.436 -1.950", "O 3.487 -0.062 1.722"]}, "notes_on_the_results": {"doubts": ["In 1 of the 9 states, which are marked below, an atom has entered the vacancy's cage of counter-ions or gone over halfway to its site, or lies over 1.8 Å off the clean wall's path. Their energies include that hop, so no binding, barrier or difference between the domains is given that would rest on them.", "At 1 of its places the flat wall was no minimum, and all or part of it moved with no barrier.", "The clean barrier in this cell is 20% above that of the same wall in its narrowest cell, for equal areas.", "Band 2 has a well on its way. Between its images the highest climbs, upwards and downwards, are 0.15 and 0.49 eV in r²SCAN+rVV10, while the other values count only its top and its ends.", "Band 3 has a well on its way. Between its images the highest climbs, upwards and downwards, are 1.77 and 0.75 eV in r²SCAN+rVV10, while the other values count only its top and its ends."]}, "run_times": ["r²SCAN+rVV10 relaxation of the unit cell in our DFT code, with starts or steps proposed by the learned potential PET-MAD, and its Berry phases (12 atoms): 55 s on 8 vCPUs (AMD EPYC).", "r²SCAN+rVV10 relaxations and elastic bands of a clean wall in our DFT code, with starts or steps proposed by the learned potential PET-MAD and a rough term for long-range fields (108 atoms): 1,569 s on 16 vCPUs (AMD EPYC).", "r²SCAN+rVV10 single points in our DFT code, with a search for lower electronic states, 3 runs (108 to 216 atoms): 423 to 2,403 s each on 16 vCPUs (AMD EPYC).", "r²SCAN+rVV10 relaxations and elastic bands of the clean wall in the defect's cell, in our DFT code, with starts or steps proposed by the learned potential PET-MAD (216 atoms): 3,221 s on 32 vCPUs (AMD EPYC).", "r²SCAN+rVV10 relaxations of the defect with the wall at one place, in our DFT code, with starts or steps proposed by the learned potential PET-MAD, 6 runs (215 atoms): 365 to 1,413 s each on 16 vCPUs (AMD EPYC, Intel Xeon).", "r²SCAN+rVV10 relaxations in our DFT code, where the defect's forms at the wall's places differed, from each other's (215 atoms): 1,272 s on 16 vCPUs (Intel Xeon).", "a search by the learned potential PET-MAD for forms of the defect with one anion moved far, and r²SCAN+rVV10 relaxations in our DFT code of any low ones, 6 runs (215 atoms): 238 to 676 s each on 16 vCPUs (AMD EPYC, Intel Xeon).", "r²SCAN+rVV10 elastic bands of one step of the wall, in our DFT code, with starts or steps proposed by the learned potential PET-MAD, 3 runs (215 atoms): 4,083 to 6,165 s each on 16 vCPUs (AMD EPYC, Intel Xeon).", "r²SCAN+rVV10 elastic band in our DFT code, repeated with more images, with starts or steps proposed by the learned potential PET-MAD (215 atoms): 2,668 s on 16 vCPUs (AMD EPYC).", "r²SCAN relaxation of the unit cell in our DFT code, with starts or steps proposed by the learned potential PET-MAD, and its Berry phases (12 atoms): 61 s on 8 vCPUs (AMD EPYC).", "r²SCAN single points in our DFT code, with a search for lower electronic states, 2 runs (215 to 216 atoms): 948 to 4,975 s each on 16 vCPUs (AMD EPYC, Intel Xeon).", "PBEsol relaxation of the unit cell in our DFT code, with starts or steps proposed by the learned potential PET-MAD, and its Berry phases (12 atoms): 62 s on 8 vCPUs (AMD EPYC).", "PBEsol single points in our DFT code, with a search for lower electronic states, 2 runs (215 to 216 atoms): 627 to 637 s each on 16 vCPUs (AMD EPYC).", "LDA relaxation of the unit cell in our DFT code, with starts or steps proposed by the learned potential PET-MAD, and its Berry phases (12 atoms): 55 s on 8 vCPUs (AMD EPYC).", "LDA single points in our DFT code, with a search for lower electronic states, 2 runs (215 to 216 atoms): 319 to 839 s each on 16 vCPUs (Intel Xeon).", "HSE06 relaxation of the unit cell in our DFT code, with starts or steps proposed by the learned potential PET-MAD (12 atoms): 60 s on 8 vCPUs (AMD EPYC).", "HSE06 single points in our DFT code, with a search for lower electronic states, 2 runs (215 to 216 atoms): 140 to 269 s each on one H100."]}